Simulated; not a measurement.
{"formula": "MnCu2Zn", "space_group": "Pmn2_1", "property": "magnetocrystalline anisotropy and orbital moments", "method": {"name": "r²SCAN with spin–orbit coupling, in the projected form, by second variation, summed by tetrahedra, without the spins' canting", "program": "dft", "known_error": "On 20 ferromagnetic metals in our tests, given their measured structures and orders, it had the measured easy direction for 16 and the anisotropy constant within a factor of two for 10, but another order can reverse its sign. r²SCAN has no unique form for spins that can tilt. On 60 random magnets with small cells, in the DFT code but with smearing, older PAW data and coarser k-meshes, the spin–orbit part in its multicollinear form, which we trust less, differed from the projected form's by a median of 21%, and had the other sign for 6."}, "notes": ["In the calculated order, spins are parallel out to 3.58 Å, and opposed in all of the Mn–Mn pairs at 3.82 Å and in half at 4.57 Å. The real crystal's pattern can be another.", "An element's sites are numbered as they come in the structure.", "The remaining notes are on the crystal's structure and ground state.", "The crystal's structure is within 0.1 Å of space group Imm2.", "A non-collinear magnetic order, of which none was calculated, may be lower.", "r²SCAN can give a metal moments that are too large, or that the real one lacks, and can choose the wrong order."], "caution": "Some of these results are doubtful; see the notes after them.", "structure": {"cell": {"a": 3.577, "b": 3.815, "c": 7.508}, "sites": [["Mn", "2a", 0, 0.2481, 0], ["Cu", "2a", 0, 0.2567, 0.4988], ["Cu", "2a", 0, 0.754, 0.7503], ["Zn", "2a", 0, 0.7495, 0.2471]], "relaxed_in": "r²SCAN", "starting_structure": "a calculated one from the Alexandria database"}, "values": {"anisotropy_constant_MJ_per_m3": 0.11, "anisotropy_energy_meV_per_magnetic_atom": 0.035, "easy_axis": "c", "hard_axis": "b", "direction_is_clear_of_the_k_point_error": true, "orbital_moments_μB": {"spins along c": {"Mn": 0.009, "Cu2": 0.006}, "spins along a": {"Mn": 0.008, "Cu2": 0.005}}}, "ground_state": {"method": "r²SCAN", "program": "dft", "energy_above_hull_meV_per_atom": 34, "magnetic_order": "antiferromagnetic"}, "notes_on_the_results": {"notes": ["Spin–orbit coupling is added to the collinear state by second variation. In r²SCAN the spin moments within atomic spheres are Mn ±3.87, Cu2 ±0.06 μB.", "The easiest direction is c. Spins along a cost 0.0352 meV per magnetic atom more, and along b, the hardest, 0.1254. The barrier between the first two is K = 0.110 MJ/m³, to within about 0.003 from the k-points and how they are summed.", "In meV per magnetic atom, the energy along a less that along c is made of +0.068 from spin–orbit coupling in second variation with smearing, +0.001 from removing the smearing and −0.034 from the dipolar fields between the atoms (without a sample's shape). Half the change in each element's spin–orbit energy is Mn +0.054, Cu −0.004, Zn +0.019. That splits what two elements cause together equally between them, and would add up to the first part if second order were exact.", "Orbital moments are means over a site's atoms, projected on orthogonalised (Löwdin) atomic orbitals, in second variation, and positive where parallel to the atom's spin.", "The dipolar part is summed over the spin density of the run without spin–orbit coupling. It leaves out each atom's field on itself, taking an atom to be all the points that lie nearest to it. With touching spheres as the atoms, it would be −0.032 meV per magnetic atom, in place of −0.034.", "In its projected form, r²SCAN sees the spin density only along the direction that is being tested, so a tilt of the spins away from that direction has no exchange field. Symmetry lets the spins cant when they lie along some of these directions. The projected form leaves out the energy of that canting, which can exceed the whole anisotropy, and reverse its sign.", "The finest k-mesh has 2,200 points. The directions' energies are summed on it by tetrahedra, which have no smearing but converge more slowly with the k-mesh. The density, the spin and orbital moments and the elements' shares have a Gaussian smearing of 0.1 eV. The PAW data and the cutoff, of 528 eV, are the defaults of the DFT code.", "The anisotropy is for 0 K, and includes the dipolar energy. We haven't tested the orbital moments against measurements. The anisotropy belongs to the distorted crystal, and can be quite different in space group I-4m2, with which the relaxation began.", "The remaining notes are on the crystal's structure and ground state.", "The crystal's relaxation began in space group I-4m2 with 4 atoms in the primitive cell, and didn't keep that symmetry.", "Another structure of this formula, one built by analogy with a form of MnAu₂Zn, in space group Fm-3m, lies 8 meV per atom below the crystal.", "Against the structure on which the magnetic orders were first compared, the lowest one's relaxation strains the crystal by up to 4.8%."]}, "run_times": {"this_property": ["r²SCAN single point (16 atoms, 275 k-points, spin-polarised): 22 s on 8 vCPUs (Intel Xeon).", "NumPy and SciPy, dipolar sum over the spin density: 3 s on 8 vCPUs (Intel Xeon).", "r²SCAN single point with force-theorem magnetic anisotropy, continued from the converged state (16 atoms, 275 k-points, 2,200-point k-mesh for the non-self-consistent bands, spin-polarised): 12 min on 8 vCPUs (Intel Xeon).", "Together these used 96 vCPU-minutes."]}}